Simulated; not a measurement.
{"formula": "Ti5Rh6Ge", "space_group": "P2/m", "property": "electric field gradients and quadrupole couplings", "method": {"name": "r²SCAN", "program": "dft", "known_error": "In our tests on 74 crystals, none a known magnet or with a U, 83 quadrupole couplings lay typically 10% from the measured ones, but small ones can be far off, and in four salts with nearly degenerate d orbitals Fe's Mössbauer splittings were mostly 1.6 to 3 times too large."}, "notes": ["The gradients are for atoms at rest. Vzz is the tensor's principal value of largest size. A coupling is the size of eQVzz/h, for the isotope's tabulated quadrupole moment Q (Stone, IAEA, INDC(NDS)-0833, 2021). A site's number counts its element's sites in the structure's order.", "The gradients are those of the magnetic state, whose order, uneven filling of the orbitals or slight distortion can give a site a gradient or an asymmetry that the structure's symmetry forbids. Where it makes a site's atoms differ, the largest is given. An NQR line leaves out the hyperfine field of that order, which would split it.", "The remaining notes are on the crystal's structure and ground state.", "r²SCAN can give a metal moments that are too large, or that the real one lacks, and can choose the wrong order."], "caution": "Some of these results are doubtful; see the notes after them.", "structure": {"cell": {"a": 4.455, "b": 5.878, "c": 6.786, "beta": 101.57}, "sites": [["Ti", "1a", 0, 0, 0], ["Ti", "2m", 0.3612, 0, 0.6494], ["Ti", "2n", 0.366, 0.5, 0.6537], ["Rh", "2j", 0.5, 0.2486, 0], ["Rh", "4o", 0.1173, 0.2511, 0.3144], ["Ge", "1b", 0, 0.5, 0]], "relaxed_in": "r²SCAN", "starting_structure": "a calculated one from the Alexandria database"}, "values": {"sites": {"Ti1": {"Vzz_1e21_V_per_m2": 3.15, "asymmetry": 0.36, "Vzz_axis": "along b", "isotope": "49Ti", "quadrupole_coupling_size_MHz": 18.8, "highest_NQR_line_MHz": 3.98}, "Ti2": {"Vzz_1e21_V_per_m2": 1.38, "asymmetry": 0.48, "Vzz_axis": "along b", "isotope": "49Ti", "quadrupole_coupling_size_MHz": 8.26, "highest_NQR_line_MHz": 1.73}, "Ti3": {"Vzz_1e21_V_per_m2": 1.02, "asymmetry": 0.8, "Vzz_axis": "at 66° to its shortest bond (to Ti)", "isotope": "49Ti", "quadrupole_coupling_size_MHz": 6.08, "highest_NQR_line_MHz": 1.21}, "Rh1": {"Vzz_1e21_V_per_m2": 1.48, "asymmetry": 0.34}, "Rh2": {"Vzz_1e21_V_per_m2": 2.06, "asymmetry": 0.53}, "Ge": {"Vzz_1e21_V_per_m2": 3.27, "asymmetry": 0.56, "isotope": "73Ge", "quadrupole_coupling_size_MHz": 15.5, "highest_NQR_line_MHz": 2.52}}}, "ground_state": {"method": "r²SCAN", "program": "dft", "energy_above_hull_meV_per_atom": 23, "magnetic_order": "antiferromagnetic"}, "notes_on_the_results": {"notes": ["At Rh1, Rh2 and Ge, a coarser mesh of k-points may change the gradient by up to a quarter, or by 0.04 × 10²¹ V/m² where it is small."]}, "run_times": {"this_property": ["r²SCAN single point with electric field gradients, 2 runs (24 atoms, spin-polarised): 3.4 min (270 k-points) and 5.7 min (560 k-points) on 16 vCPUs (AMD EPYC)."]}}